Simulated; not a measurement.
{"formula": "RhIn2", "space_group": "P4/mmm", "property": "relaxed structure and formation energy", "method": {"name": "r²SCAN", "program": "dft", "known_error": "On alloys and other crystals with few anions or none in our tests, it missed measured formation enthalpies by 0.05 eV per atom and volumes by 1.5% on average. Its competing phases and elements may have used any of our builds. Put on one zero, their energies agreed within 0.13 meV per atom in nine of ten, but about one magnetic run in fifty ended in another state."}, "notes": ["The hull is built from a list of measured and predicted phases of these elements, in the same method. Most of those were relaxed by a learned potential and then loosely by DFT, which in a few left the potential's cell as it was.", "In our tests the cohesive energies of 22 transition metals missed by 0.4 eV per atom on average, and a compound carries its elements' errors in proportion.", "The states at the Fermi level are averaged over about 0.1 eV.", "The formation energy is relative to fcc Rh and tetragonal In."], "structure": {"cell": {"a": 4.588, "c": 3.008}, "sites": [["Rh", "1a", 0, 0, 0], ["In", "2e", 0, 0.5, 0.5]], "relaxed_in": "r²SCAN", "before_relaxation": {"source": "a calculated one, made by putting other elements into a structure from the Materials Project or the Crystallography Open Database and relaxing it with the learned potential PET-OMat", "space_group": "I4/mcm", "cell": {"a": 6.475, "c": 5.902}, "sites": [["Rh", "4a", 0, 0, 0.25], ["In", "8h", 0.1808, 0.6808, 0]]}}, "values": {"formation_energy_eV_per_atom": -0.423, "energy_above_hull_meV_per_atom": 17, "cohesive_energy_eV_per_atom": 3.84, "band_gap_eV": 0.0, "states_at_fermi_level_per_eV_per_atom": 0.46, "unenhanced_sommerfeld_coefficient_mJ_per_K2_per_mol_of_atoms": 1.07, "density_g_per_cm3": 8.72, "volume_Å3_per_atom": 21.1, "magnetic_order": "none", "dimensions_of_bonding": 3, "is_polar": false, "nearest_neighbours_Å": {"Rh–In": 2.74}, "neighbours": {"Rh": "8 In at 2.74 Å and 2 Rh at 3.01 Å", "In": "4 Rh at 2.74 Å and 6 In (2 at 3.01 and 4 at 3.24 Å)"}, "lowest_mixture_of_other_formulas": [{"formula": "RhIn3", "space_group": "P4_2/mnm", "share_of_atoms": 0.593, "formation_energy_eV_per_atom": -0.392, "structure_is_from": "the Materials Project"}, {"formula": "Rh5In6", "space_group": "P-3m1", "share_of_atoms": 0.407, "formation_energy_eV_per_atom": -0.512, "structure_is_from": "our own calculations"}], "energy_above_that_mixture_meV_per_atom": 17}, "notes_on_the_results": {"notes": ["DFT reaches this structure both by itself and after a learned potential has taken the relaxation's first steps. No distortion of lower symmetry was looked for, except any that an order of spins or orbitals brings, so the crystal may be unstable against one.", "The crystal's relaxation began in space group I4/mcm with 6 atoms in the primitive cell, and ended within 0.03 Å of the higher symmetry of space group P4/mmm.", "Another structure of this formula, one built by analogy with a form of IrIn₂, in space group Fddd, lies 6 meV per atom above the crystal.", "No lower state came from starting with parallel or opposed spins."]}, "run_times": {"relaxation_and_ground_state": ["The learned potential PET-MAD, first guess at the structure, which DFT may not use (6 atoms): 13 s on 4 vCPUs (AMD EPYC).", "r²SCAN single point, 23 runs: from 3 s (3 atoms, 504 k-points, light settings) to 13 s (12 atoms, 128 k-points, spin-polarised, light settings) on 4 vCPUs, summing to 2.4 min.", "r²SCAN relaxation, 6 runs: from 6 s (6 atoms, 5×5×5 k-mesh, 7 steps) to 40 s (3 atoms, 3,200 k-points, 4 steps) on 4 vCPUs, summing to 1.7 min.", "r²SCAN single point with band energies (3 atoms, 648 k-points, bands at 301 k-points): 5 s on 4 vCPUs (AMD EPYC).", "Together these used 17 vCPU-minutes."]}}